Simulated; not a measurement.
{"formula": "K2WBr2Cl4", "space_group": "I4/m", "property": "band gap", "method": {"name": "HSE06, without phonons or spin–orbit coupling", "program": "dft", "known_error": "In our one test on a magnet of a 4d or 5d metal HSE06's gap was about 2 eV wider than the measured one, and in 44 magnetic insulators of 3d metals it missed by 0.7 eV on average."}, "notes": ["Whether the gap is direct is judged in the zone of the magnetic cell, which is twice as large as the crystal's primitive cell and folds its bands.", "Spin–orbit coupling, which is left out, may change this gap.", "An atomic sphere holds only a third to three quarters of a 4d or 5d ion's spin.", "The remaining notes are on the crystal's structure and ground state.", "The magnetic orders were compared without spin–orbit coupling, which is strong on W, and can change which is lowest.", "r²SCAN+U+rVV10 can choose the wrong magnetic order, or give one to a crystal that really has none."], "caution": "The crystal's structure or ground state is in some doubt; see the notes after the results.", "values": {"band_gap_eV": 1.51, "gap_type": "direct", "least_direct_gap_eV": 1.51, "band_gap_with_spin_orbit_eV": null, "sizes_of_the_largest_moments_within_atomic_spheres_μB": {"W": 1.21}}, "structure": {"cell": {"a": 6.79, "c": 10.77}, "sites": [["K", "4d", 0, 0.5, 0.25], ["W", "2a", 0, 0, 0], ["Br", "4e", 0, 0, 0.2412], ["Cl", "8h", 0.184, 0.298, 0]], "relaxed_in": "r²SCAN+U+rVV10 (U = 3 eV on W)", "starting_structure": "a calculated one, made by putting other elements into a structure from the Materials Project or the Crystallography Open Database and relaxing it with the learned potential PET-OMat"}, "ground_state": {"method": "r²SCAN+U+rVV10", "program": "dft", "energy_above_hull_meV_per_atom": 0, "band_gap_eV": 1.75, "band_gap_with_spin_orbit_eV": 1.63, "magnetic_order": "antiferromagnetic"}, "notes_on_the_results": {"notes": ["HSE06 with spin–orbit coupling isn't set up here for magnets. The change that the coupling makes in r²SCAN+U+rVV10 would leave a gap of 1.39 eV, but what it does to this partly filled shell there needn't hold in HSE06.", "The remaining notes are on the crystal's structure and ground state.", "The gap in r²SCAN+U+rVV10 may be too narrow, but a U on Mo or W can also open a gap in a crystal that is really a metal."]}, "run_times": {"this_property": ["HSE06 single point with band energies, 2 runs (18 atoms, 18 k-points, bands at 4 k-points, spin-polarised): 30 to 32 s each on 16 vCPUs (AMD EPYC).", "PBEsol+U single point, 2 runs (18 atoms, 8 k-points, spin-polarised): 10 to 12 s each on 4 vCPUs.", "PBEsol+U search for the lowest filling of the orbitals (18 atoms, 8 k-points, spin-polarised, light settings): 52 s on 4 vCPUs (Intel Xeon).", "Together these used 21 vCPU-minutes."]}}